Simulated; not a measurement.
{"formula": "Sc6RhTe2", "space_group": "P-62m", "property": "magnetic moments under pressure", "method": {"name": "r²SCAN, from cells of slightly less and more volume with the shape and atoms relaxed, at 0 K", "program": "dft", "known_error": "In our tests of r²SCAN on three strongly magnetic metals, the net moment's fall with pressure was within 12% of the measured one in two of them, but three times too small in YFe₂, and in 29 crystals whose d ln m/d ln V was 1 or more, another meta-GGA found no magnetic order in half, and typically differed by a factor of two in the rest."}, "notes": ["The values leave out spin–orbit coupling."], "caution": "Some of these results are doubtful; see the notes after them.", "values": {"log_moment_slope_with_log_volume": 3.3, "hydrostatic_bulk_modulus_GPa": 77.2}, "structure": {"cell": {"a": 7.769, "c": 3.795}, "sites": [["Sc", "3f", 0.391, 0, 0], ["Sc", "3g", 0.7591, 0, 0.5], ["Rh", "1a", 0, 0, 0], ["Te", "2d", "1/3", "2/3", 0.5]], "relaxed_in": "r²SCAN", "starting_structure": "a measured one from the Crystallography Open Database"}, "ground_state": {"method": "r²SCAN", "program": "dft", "energy_above_hull_meV_per_atom": 0, "magnetic_order": "ferromagnetic", "kind_of_order_is_decided_in_this_method": false}, "notes_on_the_results": {"notes": ["With 2% less and more volume (steps of 0.02 in ln V), and the shape and atoms relaxed, in the same magnetic order, the pressure changes by +1.61 and −1.48 GPa, which is a bulk modulus of 77.2 GPa. Each 1% of volume changes a by 0.30% and c by 0.39%.", "The integral of the spin density's size, which is 0.12 μB per atom, changes by −6.84% when squeezed and by +6.34% when stretched, so d ln m/d ln V is 3.30. The net moment changes by −0.067 and +0.059 μB per formula unit.", "Its elastic constants didn't settle whether the structure is mechanically stable, and these results are for it with its symmetry kept.", "The remaining notes are on the crystal's structure and ground state.", "The magnetic order is undecided, since the lowest states are too close to rank with confidence. DFT often gives a metal weak moments that the real one lacks, so this one's may not be real."]}, "run_times": {"this_property": ["r²SCAN relaxation in a fixed cell, 5 runs (9 atoms, 637 k-points, spin-polarised): from 27 s (1 step) to 60 s (4 steps) on 16 vCPUs, summing to 3.6 min."]}}